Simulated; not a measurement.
{"series": "Loss of Cp from SiCpZ3 as a radical, in the gas", "what_changes": "the ligand Z, which stays", "about": "These values are gathered from the members' own records, and the series may have further members that aren't given here. A pair of members is compared in the methods that have both. The methods disagree on it if two put it in opposite orders, each by more than any stated margin, and it's otherwise too close to tell if one is within that margin. Signs are counted likewise. A percentage is null where the mean size is within the margin. Agreement between methods doesn't show that they're right.", "quantities": [{"quantity": "the reaction's enthalpy at 298 K, in kJ/mol", "methods_and_checks": ["Single points, in Gaussian bases, on PBE0-D3(BJ) structures, with shared vibrational and spin–orbit terms. CCSD(T) is in a triple-zeta basis, with MP2's correction to quadruple zeta. A member may never have been made. The check that follows covers only the members that are marked as within it. On 36 measured main-group bond enthalpies (nearly all to H, halogens or alkyls, and none of them to Ga or In), ωB97M-V is off by a mean of 10 kJ/mol (3.1%), and passes the marks that were set beforehand."], "members": [{"member": "SiCpH3 (Z = H)", "ωB97M-V": 300.6, "PBE0-D3(BJ)": 286.5, "r²SCAN-D4": 271.5, "ωB97M(2)": 304.5, "CCSD(T)": 297.5}, {"member": "SiCpMe3 (Z = Me)", "ωB97M-V": 325.2, "PBE0-D3(BJ)": 305.7, "r²SCAN-D4": 292.3, "ωB97M(2)": 326.8, "CCSD(T)": 320.8}, {"member": "SiCpF3 (Z = F)", "ωB97M-V": 348.5, "PBE0-D3(BJ)": 330.0, "r²SCAN-D4": 317.4, "ωB97M(2)": 347.4, "CCSD(T)": 346.4}, {"member": "SiCpCl3 (Z = Cl)", "ωB97M-V": 320.4, "PBE0-D3(BJ)": 302.1, "r²SCAN-D4": 285.3, "ωB97M(2)": 326.2, "CCSD(T)": 321.0}, {"member": "SiCp(NMe2)3 (Z = NMe2, dimethylamido)", "ωB97M-V": 328.5, "PBE0-D3(BJ)": 303.7, "r²SCAN-D4": 287.5, "ωB97M(2)": 328.0, "CCSD(T)": 322.8}, {"member": "SiCp(OMe)3 (Z = OMe, methoxo)", "ωB97M-V": 341.6, "PBE0-D3(BJ)": 320.9, "r²SCAN-D4": 305.7, "ωB97M(2)": 340.7, "CCSD(T)": 338.1}], "agreement": {"margin": 4.0, "all methods": {"on_each_member's_sign": {"agree": 6, "disagree": 0}, "on_each_pair's_order": {"agree": 12, "disagree": 0, "too_close_to_tell": 3}}, "PBE0-D3(BJ) against ωB97M-V": {"on_each_member's_sign": {"agree": 6, "disagree": 0}, "on_each_pair's_order": {"agree": 12, "disagree": 0, "too_close_to_tell": 3}, "mean_difference": -19.3, "mean_absolute_difference_as_percent_of_the_mean_size": 5.9, "mean_absolute_difference_in_changes_between_members_as_percent_of_their_mean_size": 20.1}, "r²SCAN-D4 against ωB97M-V": {"on_each_member's_sign": {"agree": 6, "disagree": 0}, "on_each_pair's_order": {"agree": 13, "disagree": 0, "too_close_to_tell": 2}, "mean_difference": -34.2, "mean_absolute_difference_as_percent_of_the_mean_size": 10.4, "mean_absolute_difference_in_changes_between_members_as_percent_of_their_mean_size": 24.8}, "ωB97M(2) against ωB97M-V": {"on_each_member's_sign": {"agree": 6, "disagree": 0}, "on_each_pair's_order": {"agree": 12, "disagree": 0, "too_close_to_tell": 3}, "mean_difference": 1.47, "mean_absolute_difference_as_percent_of_the_mean_size": 0.7, "mean_absolute_difference_in_changes_between_members_as_percent_of_their_mean_size": 16.6}, "CCSD(T) against ωB97M-V": {"on_each_member's_sign": {"agree": 6, "disagree": 0}, "on_each_pair's_order": {"agree": 12, "disagree": 0, "too_close_to_tell": 3}, "mean_difference": -3.03, "mean_absolute_difference_as_percent_of_the_mean_size": 1.0, "mean_absolute_difference_in_changes_between_members_as_percent_of_their_mean_size": 12.7}}}]}